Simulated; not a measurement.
{"formula": "VRh4Ga3", "space_group": "P4/mmm", "property": "magnetic ground state among collinear orders", "method": {"name": "r²SCAN", "program": "dft", "known_error": "On metals of V to Ni other than oxides and halides in our tests, it told rightly whether a magnet has a net moment or is an antiferromagnet in 82 of 96, made strong magnets' net moments 14% too large on average, and gave moments to 13 of 22 that have no magnetic order. Its competing phases and elements may have used any of our builds. Put on one zero, their energies agreed within 0.13 meV per atom in nine of ten, but about one magnetic run in fifty ended in another state."}, "notes": ["The moments are spins alone, and a site's is that within a sphere whose radius is about 0.4 of its atom's shortest bond.", "Plain r²SCAN's moments in the antiferromagnetic metals that we tested were about right where the measured ones are large, but 1 to 2 μB too high where those are about 2 μB or less. Plain r²SCAN also gives moments, small or large, to many metals that have no magnetic order."], "caution": "Some of these results are doubtful; see the notes after them.", "values": {"magnetic_order": "antiferromagnetic", "kind_of_order_is_decided_in_this_method": true, "net_moment_μB_per_formula_unit": 0.0, "site_moments_μB": {"V": [1.8, -1.8]}, "list_of_orders": [{"order": "the ground state's order (spins opposed in all of the V–V pairs at 4.24 Å and all at 6.07 Å)", "energy_meV_per_magnetic_atom": -1.9}, {"order": "parallel spins", "energy_meV_per_magnetic_atom": 0}, {"order": "spins opposed in all of the V–V pairs at 4.24 Å and none at 6.07 Å", "energy_meV_per_magnetic_atom": 0.6}, {"order": "spins opposed in half of the V–V pairs at 4.24 Å and none at 6.07 Å", "energy_meV_per_magnetic_atom": 2.9}]}, "structure": {"cell": {"a": 4.24, "c": 6.073}, "sites": [["V", "1a", 0, 0, 0], ["Rh", "4i", 0, 0.5, 0.2558], ["Ga", "1b", 0, 0, 0.5], ["Ga", "1c", 0.5, 0.5, 0], ["Ga", "1d", 0.5, 0.5, 0.5]], "relaxed_in": "r²SCAN", "starting_structure": "a calculated one from the Alexandria database"}, "ground_state": {"method": "r²SCAN", "program": "dft", "energy_above_hull_meV_per_atom": 10}, "notes_on_the_results": {"notes": ["By their coarse meshes of k-points, the list's energies can be several meV off.", "Spins are opposed in all of the V–V pairs at 4.24 Å and in none at 6.00 Å. The spins form alternating (111) layers, 2.7 Å apart.", "This is the lowest state found from seven collinear starts. The list's distances and energies, per V, are from rougher runs with fewer k-points, on the structure relaxed from parallel spins. With the full k-points, and relaxed only where that promised a gain, this state lies 9.2 meV per V below parallel spins. Relaxing this order promised next to no gain, so its structure is the one to which the parallel start relaxed. The list leaves out further states, from +6.4 up."]}}